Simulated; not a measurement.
{"formula": "Sr4Bi6O19", "space_group": "I23", "property": "band gap under pressure", "method": {"name": "r²SCAN, from cells of slightly less and more volume with the shape and atoms relaxed, at 0 K", "program": "dft", "known_error": "In our tests of r²SCAN on nine mostly stiff crystals without moments, the gap's dE/d ln V was on average 1.0 eV from the measured one and its dE/dP 7 meV per GPa, though a soft crystal's error per GPa can be many times that."}, "notes": ["The slopes leave out spin–orbit coupling, which can change them."], "caution": "Some of these results are doubtful; see the notes after them.", "values": {"gap_slope_with_pressure_meV_per_GPa": null, "gap_slope_with_log_volume_eV": null, "least_direct_gap_slope_with_log_volume_eV": null, "hydrostatic_bulk_modulus_GPa": 54.5}, "structure": {"cell": {"a": 9.717}, "sites": [["Sr", "8c", 0.1433, 0.1433, 0.1433], ["Bi", "12e", 0.1665, 0.5, 0], ["O", "2a", 0, 0, 0], ["O", "12d", 0.3574, 0, 0], ["O", "24f", 0.0087, 0.2845, 0.6783]], "relaxed_in": "r²SCAN", "starting_structure": "a calculated one from the Alexandria database"}, "ground_state": {"method": "r²SCAN", "program": "dft", "energy_above_hull_meV_per_atom": 66, "band_gap_eV": 0.72, "band_gap_with_spin_orbit_eV": 0.75, "magnetic_order": "none"}, "notes_on_the_results": {"notes": ["With 2% less and more volume (steps of 0.02 in ln V), and the shape and atoms relaxed, the pressure changes by +1.03 and −1.15 GPa, which is a bulk modulus of 54.5 GPa.", "The r²SCAN gap changes by −21 meV when squeezed and by −7 meV when stretched. Those make no single slope. The squeezed side alone gives a dE/d ln V of 1.04 eV and the stretched side −0.35, and neither counts as a result.", "The least direct gap changes by −17 meV when squeezed and by −9 meV when stretched. Those make no single slope. The squeezed side alone gives a dE/d ln V of 0.86 eV and the stretched side −0.43, and neither counts as a result.", "The remaining notes are on the crystal's structure and ground state.", "At its size, the gap in r²SCAN is typically 20 to 40% too narrow, by our tests, and can be under half the real one."]}, "run_times": {"this_property": ["r²SCAN relaxation in a fixed cell, 3 runs (29 atoms, 5×5×5 k-mesh): from 27 s (3 steps) to 31 s (5 steps) on 16 vCPUs (AMD EPYC), summing to 87 s.", "r²SCAN single point with band energies, 3 runs (29 atoms, 4×4×4 k-mesh, bands at 9 k-points): 10 to 13 s each on 16 vCPUs (AMD EPYC), summing to 34 s.", "Together these used 32 vCPU-minutes."]}}